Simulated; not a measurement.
{"material": "amorphous Sn₈Se₈₁S₁₁", "family": "infrared chalcogenide glasses", "design": {"base": "Se", "second": "Sn", "second_percent": 8, "third": "S", "third_percent": 11, "fourth": null, "fourth_percent": 0}, "nominal_atomic_percent": {"S": 11.0, "Se": 81.0, "Sn": 8.0}, "method": "One cell of this glass, which learned potentials quenched from the melt and DFT then relaxed. One cell's values scatter about the glass's. The melts were cooled under a load, which was chosen to bring six trial glasses near their measured densities. So fast a quench leaves more disorder than a real glass has, and the composition may really crystallise or unmix. VASP then calculated the cells in r²SCAN+rVV10 at one k-point, without spin. A cell counts as relaxed if no force is over 0.15 eV/Å. A learned potential proposes how the ions follow a strain or a field, and directions in which it slides are pinned. That can leave one cell's modulus a fifth too high. The moduli are Voigt's averages, an upper bound. Neighbours are counted within 0.4 Å of the sum of their covalent radii but not across four-membered rings, and their means are over the atoms. The mean bond length averages each kind of bond's median. The formation energy is from the elements' crystals and molecules, whose runs had their own cutoff and k-meshes, with no correction. The electrons' responses are plain r²SCAN's. The spectrum is of independent electrons on a finer mesh, with the empty bands raised by HSE06's shift. Tauc's line is fitted where α is 100,000 to 400,000 per cm. The index is at 1550 nm, from that spectrum alone. The index leaves out the defects' absorption, below the Tauc gap or under 0.25 eV in r²SCAN. A nearly gapless cell's index can be a fifth from the others'.", "check_against_measurements": {"summary": "Against measurements on chalcogenide films and glasses, this method's mean error, and its root-mean-square error in a change, were: density 3% low and 4% (32 cases, and 1 with no value); Young's modulus 14% low and 20% (32 cases); index 7% high and 11% (18 cases); dielectric constant κ 4% high and 24% (8 cases, and 2 with no value); Tauc gap 22% low and 29% (27 cases). Over amorphous materials of all sorts, they were 1% high and 2% for 50 bond lengths, and 1% high and 13% for 53 coordination numbers. Between like materials the Tauc gap did no better than predicting no change. There were too few cases to judge dielectric constant κ. No formation energy or thermal conductivity was compared.", "properties": {"density": {"bar": "met", "least_change_taken_as_resolved": "10%"}, "Young's modulus": {"bar": "missed, with an error in a change of 20%, against a bar of 13% and 44% for predicting no change", "least_change_taken_as_resolved": "22%"}, "refractive index": {"bar": "missed, with an error in a change of 11%, against a bar of 3.5% and 22% for predicting no change", "least_change_taken_as_resolved": "13%"}, "mean bond length": {"bar": "missed, with an error in a change of 2.7% among films, against a bar of 2% and 22% for predicting no change", "least_change_taken_as_resolved": "4%"}, "mean coordination number": {"bar": "missed, with an error in a change of 13% (15% among films), against a bar of 10% and 69% for predicting no change", "least_change_taken_as_resolved": "17%"}}, "failed": {"Tauc gap, between like materials": "an error in a change of 29%, against a bar of 9% and 24% for predicting no change"}}, "atoms_in_the_cell": {"S": 11, "Se": 81, "Sn": 8}, "density_g_per_cm3": 4.197, "youngs_modulus_gpa": 13.441, "mean_coordination": 2.18, "mean_bond_length_angstrom": 2.396, "formation_energy_ev_per_atom": 0.001, "bulk_modulus_gpa": 10.971, "shear_modulus_gpa": 5.187, "failures": [], "structure_from_the_learned_potential": {"cubic_cell_side_angstrom": 14.463, "positions_angstrom": {"S": [[0.294, 7.707, 12.957], [3.786, 5.09, 8.525], [14.402, 12.059, 8.069], [1.069, 14.381, 2.719], [7.191, 0.13, 0.282], [10.977, 0.264, 6.774], [10.749, 7.018, 7.451], [11.324, 2.989, 9.73], [9.735, 6.02, 8.934], [5.928, 11.298, 0.67], [12.675, 0.004, 10.06]], "Se": [[1.8, 0.718, 10.989], [9.06, 2.115, 12.391], [1.559, 0.438, 7.234], [7.814, 12.034, 5.615], [10.514, 0.857, 13.79], [11.685, 2.787, 4.196], [7.125, 5.972, 10.955], [11.78, 4.981, 0.292], [13.21, 3.959, 9.168], [9.275, 8.117, 13.389], [4.018, 1.219, 1.022], [7.89, 9.054, 9.255], [11.925, 8.882, 3.662], [6.447, 10.691, 8.484], [9.929, 6.223, 5.554], [0.651, 1.904, 3.693], [13.289, 5.825, 1.888], [7.779, 4.981, 0.467], [2.983, 4.699, 6.525], [6.819, 5.054, 6.934], [14.054, 10.374, 6.571], [1.372, 2.329, 12.63], [12.861, 8.22, 12.01], [6.225, 7.324, 9.279], [11.976, 11.307, 0.971], [10.708, 11.039, 8.537], [14.101, 12.111, 4.966], [12.877, 8.157, 1.639], [7.448, 9.363, 12.588], [12.916, 4.299, 5.49], [2.155, 5.277, 9.987], [0.423, 11.209, 10.037], [14.115, 6.821, 6.988], [4.799, 10.665, 10.235], [4.312, 12.439, 14.175], [6.757, 14.165, 2.46], [7.352, 0.941, 8.683], [8.929, 10.363, 1.844], [5.398, 5.914, 12.597], [9.1, 4.646, 2.343], [9.61, 8.698, 3.394], [8.22, 2.43, 2.76], [2.087, 4.218, 1.594], [2.587, 5.986, 0.098], [1.93, 8.98, 12.159], [8.536, 14.006, 10.155], [4.174, 3.289, 2.103], [10.795, 11.531, 11.668], [13.908, 2.969, 7.177], [2.546, 1.684, 8.905], [4.948, 13.549, 7.256], [6.097, 3.28, 5.597], [5.584, 13.034, 5.039], [2.708, 12.808, 7.392], [5.421, 13.592, 12.44], [10.398, 10.831, 6.186], [7.648, 6.81, 5.591], [3.12, 8.794, 7.85], [7.077, 2.999, 9.744], [3.237, 14.294, 2.796], [8.142, 2.215, 5.055], [9.175, 4.346, 13.091], [8.96, 13.537, 14.063], [10.828, 13.845, 3.125], [13.243, 2.521, 2.433], [12.958, 4.686, 12.725], [2.68, 10.14, 1.703], [2.683, 10.713, 3.984], [5.383, 3.556, 12.931], [13.855, 8.254, 8.802], [4.84, 10.351, 4.803], [4.995, 6.801, 3.049], [13.503, 2.403, 12.953], [14.227, 11.539, 0.386], [0.931, 7.298, 3.861], [4.173, 12.875, 10.598], [5.87, 9.257, 14.333], [4.953, 2.632, 10.873], [14.292, 13.452, 13.494], [4.737, 7.838, 5.122], [9.834, 3.871, 8.371]], "Sn": [[11.311, 9.711, 13.511], [2.74, 7.591, 2.094], [13.122, 12.541, 11.409], [10.742, 13.622, 8.889], [8.638, 12.533, 3.21], [11.688, 12.931, 5.326], [1.774, 7.851, 9.805], [2.14, 7.134, 6.116]]}}, "structure_relaxed_by_dft": {"cubic_cell_side_angstrom": 14.496, "positions_angstrom": {"S": [[0.262, 7.749, 13.001], [3.767, 5.141, 8.589], [14.387, 12.087, 8.143], [1.003, 14.182, 2.608], [7.234, 0.179, 0.389], [10.921, 0.214, 6.801], [10.819, 7.066, 7.318], [11.404, 3.044, 9.703], [9.881, 6.165, 8.93], [5.95, 11.39, 0.713], [12.649, 0.03, 10.061]], "Se": [[1.804, 0.802, 11.035], [9.145, 2.183, 12.419], [1.596, 0.439, 7.257], [7.864, 12.046, 5.64], [10.557, 0.972, 13.919], [11.726, 2.922, 4.01], [7.14, 5.962, 10.97], [11.779, 5.029, 0.297], [13.366, 3.771, 8.994], [9.312, 8.178, 13.506], [3.955, 1.153, 1.007], [7.87, 9.058, 9.29], [11.922, 8.911, 3.619], [6.428, 10.7, 8.514], [9.951, 6.12, 5.527], [0.414, 1.525, 3.736], [13.309, 5.873, 1.889], [7.796, 5.016, 0.475], [2.905, 4.763, 6.607], [6.833, 5.065, 6.96], [14.062, 10.35, 6.686], [1.351, 2.392, 12.668], [12.848, 8.316, 12.067], [6.228, 7.29, 9.286], [12.088, 11.362, 0.935], [10.697, 11.038, 8.605], [14.142, 12.07, 5.065], [12.943, 8.21, 1.616], [7.448, 9.342, 12.647], [12.998, 4.347, 5.358], [2.156, 5.316, 10.094], [0.475, 11.344, 10.118], [14.132, 6.844, 7.08], [4.829, 10.749, 10.305], [4.381, 12.532, 14.19], [6.787, 14.234, 2.593], [7.445, 1.022, 8.616], [8.964, 10.482, 1.808], [5.421, 5.888, 12.648], [9.156, 4.72, 2.34], [9.606, 8.763, 3.303], [8.402, 2.471, 2.782], [1.986, 4.131, 1.658], [2.477, 5.902, 0.161], [1.906, 9.029, 12.222], [8.475, 14.012, 10.115], [4.091, 3.202, 2.144], [10.79, 11.691, 11.749], [13.801, 2.759, 6.965], [2.589, 1.707, 8.908], [4.991, 13.554, 7.266], [6.248, 3.238, 5.619], [5.626, 13.048, 5.014], [2.781, 12.835, 7.382], [5.548, 13.662, 12.477], [10.404, 10.801, 6.229], [7.692, 6.776, 5.564], [3.109, 8.85, 7.972], [7.1, 3.027, 9.786], [3.183, 14.199, 2.717], [8.337, 2.265, 5.091], [9.217, 4.405, 13.136], [9.004, 13.674, 14.156], [10.935, 13.832, 3.182], [13.282, 2.49, 2.291], [12.904, 4.791, 12.721], [2.756, 9.997, 1.615], [2.72, 10.668, 3.883], [5.4, 3.529, 12.959], [13.823, 8.21, 8.951], [4.846, 10.267, 4.757], [4.963, 6.715, 3.083], [13.478, 2.511, 12.805], [14.313, 11.512, 0.192], [0.897, 7.358, 3.972], [4.264, 12.978, 10.646], [5.891, 9.334, 14.399], [4.953, 2.665, 10.87], [14.379, 13.562, 13.511], [4.725, 7.801, 5.153], [9.872, 4.009, 8.452]], "Sn": [[11.297, 9.828, 13.516], [2.681, 7.483, 2.171], [13.165, 12.651, 11.457], [10.711, 13.612, 8.925], [8.689, 12.616, 3.264], [11.719, 12.891, 5.411], [1.734, 7.862, 9.886], [2.105, 7.206, 6.233]]}}, "run_times": ["melt and quench on a learned NEP in LAMMPS, and an anneal on PET-MAD-S 1.6, 6 runs (100 atoms): 973 to 1,183 s each on 4 vCPUs (AMD EPYC).", "r²SCAN+rVV10 relaxation in VASP, 6 runs (100 atoms): 685 to 1,681 s each on 16 vCPUs (AMD EPYC).", "r²SCAN response to a field in VASP, 3 runs (100 atoms): 3,205 to 6,266 s each on 16 vCPUs (AMD EPYC).", "r²SCAN+rVV10 force constants in VASP, 3 runs (100 atoms): 726 to 1,094 s each on 16 vCPUs (AMD EPYC).", "r²SCAN+rVV10 elastic constants in VASP, 6 runs (100 atoms): 1,009 to 1,788 s each on 16 vCPUs (AMD EPYC).", "HSE06 levels in VASP, 4 runs (100 atoms): 228 to 459 s each on 16 vCPUs (AMD EPYC).", "r²SCAN optical spectrum in VASP, 4 runs (100 atoms): 558 to 880 s each on 16 vCPUs (AMD EPYC).", "r²SCAN response to a field in VASP, with no result: 137 s on 16 vCPUs (AMD EPYC)."]}